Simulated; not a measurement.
{"formula": "(H3O)F", "space_group": "Pnma", "property": "orbital make-up of the electronic states", "method": {"name": "r²SCAN+rVV10, with Löwdin's projections of the states", "program": "our DFT code", "known_error": "In our tests on 61 crystals, our DFT code and VASP agreed within 0.05 eV on a centre and 1 point on a share nine times in ten, but another choice of orbitals often changes a share by 10 to 60% of itself, and typically moves a centre by 0.1 eV, or by 0.3 for an early metal's d and 0.7 for a metal's p."}, "notes": ["Our DFT code projects the states on free atoms' orbitals, made orthogonal by Löwdin's method, and our own script averages over energy, so counts and shares are approximate.", "A shell's centre is the mean energy of the middle 80% of its filled states, over all its element's atoms, and its marks are the means around their 10% and 90% points. Its count includes its share of the bonds, so a formally empty shell has one too.", "What a shell has below the lowest energy that is counted, as in the 2s bands of N, O and F, is left out, so its count can be short.", "Energies are from the valence-band top, and states are counted down to −12 eV. A shell may have gaps between its marks, so its centre is a mean and needn't be a level. Weight in a distant band can pull a mark far out, and the centre too.", "The shares of the highest filled and the lowest empty state are means over any states that are degenerate with them. Those within 0.3 eV can differ, since a flatter band nearby can outweigh that state.", "The rest of the states lies in shells that aren't named, such as most elements' outer s, or in no orbital, as between the atoms.", "The remaining notes are on the crystal's structure and ground state.", "In a crystal of molecules, the gap in r²SCAN+rVV10 was typically 35 to 45% narrower than by G₀W₀ in our tests."], "caution": "The crystal's structure or ground state is in some doubt; see the notes after the results.", "values": {"filled_shells": {"O 2p": {"electrons_per_atom": 5.0, "centre_eV": -3.61, "lower_mark_eV": -6.5, "upper_mark_eV": -0.4}, "H 1s": {"electrons_per_atom": 0.4, "centre_eV": -6.1, "lower_mark_eV": -6.6, "upper_mark_eV": -4.0}, "F 2p": {"electrons_per_atom": 5.6, "centre_eV": -0.9, "lower_mark_eV": -3.8, "upper_mark_eV": -0.2}}, "shares_within_0.3_eV_of_the_valence_band_top_percent": {"F 2p": 68, "O 2p": 31, "the rest": 1}, "shares_within_0.3_eV_of_the_conduction_band_bottom_percent": {"H 1s": 65, "O 2p": 2, "F 2p": 1, "the rest": 33}, "shares_of_the_highest_filled_state_percent": {"F 2p": 63, "O 2p": 36, "the rest": 1}, "shares_of_the_lowest_empty_state_percent": {"H 1s": 65, "O 2p": 1, "the rest": 34}}, "structure": {"cell": {"a": 5.82, "b": 4.163, "c": 5.984}, "sites": [["O", "4c", 0.0694, 0.25, 0.167], ["H", "4c", 0.1918, 0.25, 0.0432], ["H", "8d", 0.0936, 0.0479, 0.2622], ["F", "4c", 0.3669, 0.25, 0.8768]], "relaxed_in": "r²SCAN+rVV10", "starting_structure": "a measured one, of the deuterated compound, from the Crystallography Open Database"}, "ground_state": {"method": "r²SCAN+rVV10", "program": "our DFT code", "energy_above_hull_meV_per_atom": 0, "magnetic_order": "none"}, "notes_on_the_results": {"notes": ["The remaining notes are on the crystal's structure and ground state.", "Its volume ends 10% smaller and its cell's a ends 6% shorter than in the measured structure from which it began. The calculation leaves out thermal and zero-point expansion."]}, "run_times": {"this_property": ["Our DFT code, r²SCAN+rVV10 single point with density of states (20 atoms, 150 k-points, 1,300-point k-mesh for the density of states): 11 s on 16 vCPUs (AMD EPYC)."]}}